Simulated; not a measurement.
{"formula": "CsRb2YF6", "space_group": "C2/m", "property": "band gap", "method": {"name": "HSE06, without phonons or spin–orbit coupling, but for the values that name the coupling", "program": "dft"}, "notes": ["Coordinates of k are in the reciprocal axes of the conventional cell."], "structure": {"cell": {"a": 11.502, "b": 6.742, "c": 6.876, "beta": 122.83}, "sites": [["Cs", "2a", 0, 0, 0], ["Rb", "4i", 0.2444, 0, 0.7196], ["Y", "2d", 0, 0.5, 0.5], ["F", "4i", 0.3018, 0, 0.1681], ["F", "8j", 0.0791, 0.275, 0.3743]], "relaxed_in": "r²SCAN", "starting_structure": "a calculated one from the Alexandria database"}, "values": {"band_gap_eV": 7.99, "gap_type": "indirect", "valence_top_at": "zone-boundary point k = (0, 0, 0.5)", "conduction_bottom_at": "Γ", "least_direct_gap_eV": 8.11, "least_direct_gap_at": "Γ", "band_gap_with_spin_orbit_eV": 7.98}, "ground_state": {"method": "r²SCAN", "program": "dft", "energy_above_hull_meV_per_atom": 32, "band_gap_eV": 6.75, "magnetic_order": "none"}, "notes_on_the_results": {"notes": ["The gap with spin–orbit coupling is HSE06's, less the 0.01 eV that the coupling takes from the gap in r²SCAN on this structure.", "The remaining notes are on the crystal's structure and ground state.", "The crystal's relaxation began in space group P-1 with 10 atoms in the primitive cell, and ended within 0.03 Å of the higher symmetry of space group C2/m."], "on_the_method": {"known_error": "In our tests on 19 halides to which it gave over 6 eV, HSE06 was 2 eV narrower than the measured gap on average."}}, "run_times": {"this_property": ["HSE06 single point with band energies (10 atoms, 3×3×3 k-mesh, bands at 9 k-points): 17 s on 16 vCPUs (Intel Xeon).", "r²SCAN+SOC single point with band energies (10 atoms, 48 k-points, with a search for the band edges over many further k-points): 12 s on 16 vCPUs (Intel Xeon).", "Together these used 7.7 vCPU-minutes.", "Of these, the runs added for a study of the band edges with spin–orbit coupling (methods run: r²SCAN+SOC) used 3.2 vCPU-minutes.", "A calculation may also rest on runs that weren't added for it."]}}